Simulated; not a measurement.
{"formula": "LiIn2CrCl6", "space_group": "Fm-3m", "property": "band gap", "method": {"name": "HSE06, without phonons or spin–orbit coupling", "program": "dft", "known_error": "In our tests on 44 magnetic insulators of 3d metals, HSE06 missed the measured gap, mostly an edge of absorption, by 0.7 eV on average, and was usually too wide."}, "notes": ["Whether the gap is direct is judged in the zone of the magnetic cell, which is twice as large as the crystal's primitive cell and folds its bands.", "Excitations within a partly filled d shell can absorb light far below this gap.", "HSE06 with spin–orbit coupling isn't set up here for magnets.", "Spin–orbit coupling, which is left out, may change this gap.", "The remaining notes are on the crystal's structure and ground state.", "r²SCAN+U can choose the wrong magnetic order, or give one to a crystal that really has none."], "structure": {"cell": {"a": 9.813}, "sites": [["Li", "4a", 0, 0, 0], ["In", "8c", 0.25, 0.25, 0.25], ["Cr", "4b", 0.5, 0.5, 0.5], ["Cl", "24e", 0.2598, 0, 0]], "relaxed_in": "r²SCAN+U (U = 1 eV on Cr)", "starting_structure": "a calculated one from the Alexandria database"}, "values": {"band_gap_eV": 2.58, "gap_type": "direct", "least_direct_gap_eV": 2.58, "band_gap_with_spin_orbit_eV": null, "sizes_of_the_largest_moments_within_atomic_spheres_μB": {"Cr": 2.75}}, "ground_state": {"method": "r²SCAN+U", "program": "dft", "energy_above_hull_meV_per_atom": 38, "band_gap_eV": 1.78, "magnetic_order": "antiferromagnetic"}, "run_times": {"this_property": ["HSE06 single point with band energies (20 atoms, 3×3×3 k-mesh, bands at 5 k-points, spin-polarised): 93 s on 16 vCPUs (Intel Xeon)."]}}